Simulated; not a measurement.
{"material": "amorphous SiO₂/largely crystalline HfO₂ with an oxide layer of 50% Pr and 50% Ti, at 3.6×10¹⁴ cations/cm²", "family": "thinner and thicker dipole layers between amorphous silica and largely crystalline hafnia", "design": {"dopant": "Pr", "codopant": "Ti", "share": 50, "cations": 4}, "added_cations_1e14_per_cm2": {"Pr": 1.81, "Ti": 1.81}, "method": "Learned potentials made this structure. NEP89 quenched the two films, and PET-MAD relaxed them, and then, with every mass set to 25 u, melted the middle of the stack at 5000 K, held it at 3200 K for 4.5 ps, cooled it to 1400 K in 9 ps and then to 100 K, and relaxed it. r²SCAN in our DFT code at 500 eV (PAW, Γ point, dipole correction) then relaxed it for up to 12 steps, towards 0.12 eV/Å. Atoms tagged 0 stayed where the potentials put them, and those tagged 2 moved as one body. The undoped stacks' and crystalline oxides' values were calculated beforehand in our DFT code, with the same PAW files. A threshold shift is the vacuum step of a blank, which is the same stack with a layer of HfO₂, less this stack's. The learned potential is poor for open 4f shells, so it melted La in place of Pr, and only the DFT relaxation tells the two apart. There Pr is trivalent, with its 4f electrons held in the core, so their levels are left out of the gap. The blank's layer has as many cations as this one. What HSE06 adds to the blank is taken from a blank with eight. No cell was tested for whether bonds still join the silica to the hafnia.", "check_against_measurements": "At this dose the method failed its check. With La, Al and Y, mean shifts from the blank were 0.165 V off, where predicting no shift gives 0.166, though the three came out in the measured order. From the stack with no layer, which wasn't the check's zero, they were 0.05 V off. The measured values were interpolated or scaled from other doses, and the other elements and quantities are unchecked at this one. No measured shift was compared for Pr. Measured with Ti alone, in other stacks: about +0.25 V for 1 nm of its oxide (Maeng et al., Applied Physics Letters 96, 082905, 2010).", "limits": "There is no silicon channel, gate metal or fixed charge, and the layer was put at the interface by hand. The potentials have no explicit long-range electrostatics. PET-MAD's energies favour large dipoles more than r²SCAN's do, so it probably exaggerates differences between layers. The slab's free faces can set its gap. The melt's height is fixed by an assumed volume for each oxide, which the added thickness mostly repeats.", "note": "This is one small glass. Its step scatters from glass to glass by 0.6 to 1.2 V, depending on the layer, so only the mean of many is a prediction. A state's shares are as our DFT code divides it among the atoms, and another division would give other shares.", "caution": "Some of these results are doubtful; see the notes after them.", "zero_of_the_shifts": "The blank only adds HfO₂ to HfO₂, which should shift nothing, yet its vacuum step lies 0.21 ± 0.05 V from that of the stack with no layer, for an unknown cause. So the zero of these shifts is unsure by about that much, and those from the blank were mostly more negative than the measured ones.", "threshold_shift_of_all_cells_V": {"mean": -0.266, "standard_error": 0.067, "cells": 128, "mean_from_the_stack_with_no_layer": -0.053}, "r2SCAN": {"vacuum_step_hafnia_less_silica_eV": -0.793, "slab_gap_eV": 4.07, "highest_filled_state_shares": {"Si": 0.01, "O": 0.95, "Hf": 0.03, "Ti": 0.0, "Pr": 0.0}, "lowest_empty_state_shares": {"Si": 0.01, "O": 0.27, "Hf": 0.13, "Ti": 0.58, "Pr": 0.01}, "threshold_shift_V": -0.809, "largest_force_left_eV_per_angstrom": 0.067, "dopants": {"Pr": {"effective_coordination_number": 6.39, "oxygen_bond_angstrom": 2.475, "share_of_its_oxygens_on_Si": 0.17, "share_of_its_oxygens_on_Hf": 0.83}, "Ti": {"effective_coordination_number": 4.01, "oxygen_bond_angstrom": 1.826, "share_of_its_oxygens_on_Si": 0.22, "share_of_its_oxygens_on_Hf": 0.78}}, "Si_O_Si_bridges": 42, "oxygens_on_one_Si": 12, "O_O_bonds": 0}, "structure_from_the_learned_potentials": {"cell_angstrom": [10.5, 10.5, 28.0], "elements": "Si Si O O Si O O Si O Si Si Si O O O O Si Si O O O O Si O O O O O Si O Si O O O O O Si O Si O Si O O O O O O O O O Si O Si Si Si Si O Si O O O O O Si Si O O O O O O Si O O O O O O Hf O O O O O Hf O O Hf O Hf O O Hf O O O Hf Hf O Hf Hf O O Hf O O O O Hf Hf O Hf Hf Hf O O O O Hf O O O O O O O Hf O Hf Hf O O Hf O O O O Hf Hf Hf O Hf O O O O Ti Pr O Ti O O O Pr O", "tags": "10011110111001011101001010100101101010011100011111101000111000010011101011221221211222222111112112122221121222212121111222111111212221212121112211111111111", "positions_angstrom": [[5.017, 2.687, 13.679], [10.06, 7.42, 6.373], [2.42, 7.739, 7.511], [3.833, 7.936, 9.754], [7.446, 2.7, 11.658], [0.607, 3.601, 9.573], [5.777, 5.98, 9.463], [6.4, 3.985, 6.919], [5.693, 10.366, 10.68], [2.884, 9.001, 13.103], [8.45, 5.873, 18.643], [7.18, 6.887, 6.066], [9.618, 8.591, 7.424], [4.373, 9.383, 12.664], [2.889, 2.609, 8.435], [0.897, 9.184, 9.747], [0.892, 4.983, 10.546], [7.152, 5.074, 9.558], [6.654, 5.325, 5.976], [10.104, 5.1, 11.503], [2.307, 5.9, 5.715], [6.117, 7.909, 5.336], [3.676, 4.552, 11.532], [0.992, 3.598, 6.909], [4.173, 3.991, 10.093], [8.722, 7.001, 5.507], [1.979, 8.269, 11.969], [6.251, 1.048, 8.483], [8.091, 9.01, 7.789], [4.202, 3.83, 12.85], [3.432, 8.661, 8.361], [1.712, 1.04, 10.664], [7.848, 4.707, 14.864], [0.709, 1.144, 8.356], [7.018, 3.976, 10.757], [4.889, 4.062, 7.488], [9.016, 6.381, 11.504], [2.571, 5.163, 8.19], [4.986, 8.916, 5.961], [9.916, 7.746, 11.353], [1.556, 0.115, 9.344], [1.254, 6.495, 10.07], [0.806, 8.001, 5.468], [0.138, 6.085, 7.133], [6.625, 2.439, 6.338], [6.234, 2.264, 12.651], [7.758, 1.477, 10.609], [8.18, 6.5, 12.821], [9.902, 0.41, 12.035], [8.298, 6.106, 10.04], [4.945, 6.966, 10.461], [2.778, 10.134, 8.354], [0.906, 7.951, 10.792], [1.266, 2.675, 8.244], [3.678, 4.028, 8.555], [6.469, 0.862, 6.858], [4.104, 6.103, 11.549], [5.805, 9.326, 11.916], [8.84, 2.899, 12.499], [7.447, 4.266, 8.118], [7.717, 10.283, 6.802], [4.834, 8.659, 7.567], [3.55, 8.438, 5.274], [6.922, 0.365, 9.771], [1.484, 5.181, 6.964], [7.299, 7.582, 7.552], [2.055, 4.386, 11.512], [7.858, 9.61, 9.286], [7.673, 5.893, 17.186], [5.354, 0.035, 5.933], [5.996, 7.853, 11.285], [2.321, 7.546, 5.896], [2.324, 7.587, 19.138], [0.138, 3.632, 15.609], [3.634, 4.162, 22.675], [6.08, 7.656, 22.722], [10.441, 2.692, 18.3], [6.4, 5.904, 20.91], [7.516, 0.657, 21.19], [7.95, 9.378, 16.953], [3.679, 5.901, 20.714], [7.957, 0.606, 19.022], [5.666, 3.105, 15.087], [8.933, 9.404, 20.714], [7.517, 4.156, 21.196], [8.887, 7.657, 22.671], [3.633, 0.657, 22.665], [2.268, 7.654, 21.192], [6.075, 0.652, 22.715], [1.057, 3.974, 17.328], [7.933, 2.758, 16.666], [2.005, 10.232, 13.717], [8.905, 3.11, 14.81], [0.798, 0.497, 15.828], [8.881, 0.659, 22.667], [4.878, 4.394, 17.929], [4.548, 7.9, 15.808], [10.181, 5.904, 22.299], [7.952, 7.444, 19.099], [2.268, 4.156, 21.196], [4.933, 9.402, 22.294], [6.398, 2.407, 20.908], [1.153, 9.405, 20.912], [6.332, 4.551, 16.356], [2.564, 2.678, 16.705], [6.079, 4.152, 22.726], [10.057, 5.676, 18.233], [8.927, 2.41, 20.714], [4.93, 5.903, 22.302], [2.265, 0.656, 21.195], [3.678, 2.412, 20.716], [0.743, 7.3, 17.712], [7.52, 7.654, 21.196], [3.761, 2.41, 18.458], [1.149, 5.904, 20.905], [2.138, 5.787, 17.176], [4.537, 7.501, 17.866], [5.404, 6.09, 15.568], [8.579, 2.467, 18.553], [8.885, 4.162, 22.672], [3.681, 9.402, 20.71], [1.148, 2.405, 20.905], [2.755, 0.671, 18.975], [2.045, 8.77, 16.927], [2.447, 4.079, 19.068], [7.851, 4.336, 19.102], [0.3, 2.064, 11.693], [3.972, 1.537, 14.132], [10.18, 9.404, 22.301], [0.938, 9.148, 15.219], [0.83, 7.652, 22.722], [0.824, 0.656, 22.724], [4.93, 2.405, 22.301], [4.41, 9.814, 16.792], [0.828, 4.152, 22.722], [5.417, 1.676, 17.917], [3.637, 7.655, 22.664], [3.344, 9.318, 18.378], [10.179, 2.405, 22.299], [3.639, 5.832, 18.56], [8.318, 1.134, 14.541], [2.072, 1.647, 14.887], [6.404, 9.403, 20.902], [8.927, 5.907, 20.714], [9.619, 9.121, 14.202], [10.267, 8.89, 18.405], [8.565, 9.256, 18.593], [8.057, 7.229, 15.011], [7.12, 9.697, 12.757], [8.734, 10.373, 13.304], [6.124, 8.69, 15.088], [1.039, 2.412, 13.403], [10.477, 7.453, 15.904], [6.38, 0.483, 16.17], [2.918, 8.073, 14.462]]}, "structure_after_r2SCAN": {"cell_angstrom": [10.5, 10.5, 28.0], "elements": "Si Si O O Si O O Si O Si Si Si O O O O Si Si O O O O Si O O O O O Si O Si O O O O O Si O Si O Si O O O O O O O O O Si O Si Si Si Si O Si O O O O O Si Si O O O O O O Si O O O O O O Hf O O O O O Hf O O Hf O Hf O O Hf O O O Hf Hf O Hf Hf O O Hf O O O O Hf Hf O Hf Hf Hf O O O O Hf O O O O O O O Hf O Hf Hf O O Hf O O O O Hf Hf Hf O Hf O O O O Ti Pr O Ti O O O Pr O", "tags": "10011110111001011101001010100101101010011100011111101000111000010011101011221221211222222111112112122221121222212121111222111111212221212121112211111111111", "positions_angstrom": [[4.912, 2.525, 13.588], [10.06, 7.42, 6.373], [2.42, 7.739, 7.511], [3.821, 7.899, 9.73], [7.338, 2.587, 11.628], [0.616, 3.553, 9.576], [5.754, 5.915, 9.425], [6.4, 3.985, 6.919], [5.668, 10.303, 10.628], [2.919, 8.758, 13.074], [8.659, 5.249, 18.593], [7.18, 6.887, 6.066], [9.618, 8.591, 7.424], [4.346, 9.288, 12.587], [2.889, 2.609, 8.435], [0.9, 9.088, 9.699], [0.889, 4.878, 10.598], [7.126, 5.013, 9.57], [6.654, 5.325, 5.976], [10.079, 4.98, 11.523], [2.307, 5.9, 5.715], [6.117, 7.909, 5.336], [3.684, 4.528, 11.555], [0.992, 3.598, 6.909], [4.15, 3.971, 10.098], [8.722, 7.001, 5.507], [1.958, 8.136, 11.926], [6.251, 1.048, 8.483], [8.091, 9.01, 7.789], [4.319, 3.872, 12.861], [3.432, 8.661, 8.361], [1.632, 0.931, 10.673], [8.107, 4.197, 14.813], [0.709, 1.144, 8.356], [6.972, 3.906, 10.758], [4.889, 4.062, 7.488], [9.003, 6.259, 11.496], [2.571, 5.163, 8.19], [4.986, 8.916, 5.961], [9.886, 7.641, 11.334], [1.522, 0.056, 9.323], [1.214, 6.381, 10.064], [0.806, 8.001, 5.468], [0.138, 6.085, 7.133], [6.625, 2.439, 6.338], [6.079, 2.071, 12.501], [7.769, 1.432, 10.538], [8.133, 6.329, 12.79], [9.779, 0.041, 11.851], [8.292, 6.02, 10.029], [4.926, 6.91, 10.414], [2.778, 10.134, 8.354], [0.876, 7.849, 10.752], [1.266, 2.675, 8.244], [3.678, 4.028, 8.555], [6.469, 0.862, 6.858], [4.089, 6.088, 11.529], [5.773, 9.238, 11.844], [8.735, 2.685, 12.469], [7.447, 4.266, 8.118], [7.717, 10.283, 6.802], [4.834, 8.659, 7.567], [3.55, 8.438, 5.274], [6.904, 0.318, 9.749], [1.484, 5.181, 6.964], [7.299, 7.582, 7.552], [2.066, 4.341, 11.58], [7.863, 9.582, 9.284], [7.909, 5.295, 17.129], [5.354, 0.035, 5.933], [6.013, 7.788, 11.191], [2.321, 7.546, 5.896], [2.494, 6.971, 19.042], [0.46, 2.968, 15.608], [3.812, 3.517, 22.591], [6.257, 7.011, 22.638], [10.549, 2.119, 18.28], [6.576, 5.259, 20.826], [7.693, 0.012, 21.106], [8.133, 8.696, 16.866], [3.856, 5.256, 20.63], [8.113, -0.04, 18.897], [5.695, 2.68, 14.99], [9.11, 8.759, 20.63], [7.694, 3.51, 21.112], [9.064, 7.012, 22.587], [3.81, 0.012, 22.582], [2.445, 7.008, 21.108], [6.252, 0.007, 22.631], [1.23, 3.402, 17.406], [8.123, 2.191, 16.554], [2.029, 9.92, 13.8], [9.153, 2.599, 14.695], [0.749, 0.048, 15.878], [9.058, 0.014, 22.583], [5.076, 3.848, 17.822], [4.734, 7.422, 15.654], [10.358, 5.259, 22.215], [8.142, 6.814, 19.031], [2.445, 3.511, 21.112], [5.11, 8.757, 22.21], [6.575, 1.762, 20.824], [1.33, 8.76, 20.828], [6.519, 4.021, 16.26], [2.694, 2.08, 16.726], [6.256, 3.506, 22.642], [10.274, 5.079, 18.176], [9.104, 1.765, 20.63], [5.107, 5.258, 22.218], [2.442, 0.011, 21.111], [3.855, 1.767, 20.632], [0.942, 6.71, 17.569], [7.697, 7.009, 21.112], [3.954, 1.792, 18.383], [1.326, 5.259, 20.821], [2.316, 5.192, 17.085], [4.677, 6.919, 17.721], [5.69, 5.638, 15.497], [8.695, 1.85, 18.462], [9.062, 3.517, 22.588], [3.858, 8.757, 20.626], [1.325, 1.76, 20.821], [2.96, 0.057, 18.898], [2.191, 8.244, 16.828], [2.651, 3.476, 18.999], [8.027, 3.72, 19.02], [0.044, 1.76, 11.611], [3.649, 1.576, 13.897], [10.357, 8.759, 22.217], [0.974, 8.748, 15.208], [1.007, 7.007, 22.638], [1.001, 0.011, 22.64], [5.107, 1.76, 22.217], [4.637, 9.248, 16.743], [1.005, 3.507, 22.638], [5.647, 1.145, 17.844], [3.814, 7.01, 22.58], [3.516, 8.71, 18.284], [10.356, 1.76, 22.215], [3.83, 5.257, 18.462], [8.436, 0.686, 14.433], [1.88, 1.364, 14.9], [6.581, 8.758, 20.818], [9.104, 5.262, 20.63], [9.684, 8.678, 14.158], [10.445, 8.273, 18.326], [8.75, 8.621, 18.528], [8.191, 6.732, 15.053], [7.057, 9.582, 12.718], [8.778, 9.9, 13.213], [6.292, 8.248, 14.952], [0.596, 1.968, 13.407], [10.608, 6.941, 15.811], [6.658, -0.1, 16.159], [3.092, 7.716, 14.323]]}, "notes_on_the_results": {"known_limit": "Where our DFT code holds a lanthanide's 4f shell in the core, it uses pslibrary's PAW files with an added f projector. That projector was set by agreement with VASP, so a repeat in VASP isn't wholly independent. "}, "run_times": ["melt and quench of 2 cells with the learned potential PET-MAD, 64 runs (155 atoms): 2,982 to 7,378 s each on 4 vCPUs (AMD EPYC, Intel Xeon).", "r²SCAN relaxation in our DFT code, 128 runs (155 atoms): 131 to 1,157 s each on 16 vCPUs (AMD EPYC, Intel Xeon).", "HSE06 single point in our DFT code, 4 runs (155 atoms): 582 to 663 s each on 16 vCPUs (AMD EPYC)."]}